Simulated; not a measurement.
{"formula": "GaAs", "space_group": "F-43m", "property": "a first look at the mean thermal expansion and, from orthorhombic up, each axis's", "method": {"name": "quasi-harmonic phonons in a learned potential, starting from the crystal as relaxed in r²SCAN", "program": "the learned potential PET-OMat", "settings": {"potential": "PET-OMat"}, "run_in": "PET-OMat", "by_quantity": ["bulk modulus: PET-OMat, Reuss's bound at 300 K, on a structure that the potential relaxed and DFT didn't", "Grüneisen parameter, linear thermal expansion: PET-OMat, quasi-harmonic to first order, on a structure that the potential relaxed and DFT didn't, at 300 K", "heat capacity: PET-OMat, quasi-harmonic to first order, at constant pressure, on a structure that the potential relaxed and DFT didn't, at 300 K", "mean linear thermal expansion: PET-OMat, quasi-harmonic to first order, on a structure that the potential relaxed and DFT didn't"], "in_general": "The potential, not DFT, relaxes the crystal, whose phonons are calculated with it pulled and pushed. Grüneisen's relation gives the expansion, at the volume of 0 K. A potential's phonons can change erratically with strain. Which axis expands most is often wrong. The potential gives the forces and stresses. Our own scripts relax the crystal and take its compliance and force constants by finite differences, phonopy interpolates those, and the scripts sum over the modes.", "caveats": ["This first-order formula was chosen here over the full quasi-harmonic one because it matched measured expansions better, and this crystal may have been among those compared."]}, "notes": ["Thermal expansion, quasi-harmonic to first order, in the learned potential PET-OMat, which learned PBE. The potential itself relaxed the crystal, to 23.82 Å³ per atom, and every value here is for that structure, which DFT didn't relax. The phonons are on a dense mesh, with the crystal pulled and pushed a little. It leaves out electrons, spins, defects, melting and other changes of phase, and any anharmonicity beyond the modes' shift with strain."], "structure": {"cell": {"a": 5.666}, "sites": [["Ga", "4a", 0, 0, 0], ["As", "4c", 0.25, 0.25, 0.25]], "relaxed_in": "r²SCAN", "starting_structure": "a measured one from the Crystallography Open Database"}, "values": {"mean_linear_thermal_expansion_at_300_K_by_a_learned_potential_in_10⁻⁶/K": 6.4, "mean_linear_thermal_expansion_from_300_to_1000_K_by_a_learned_potential_in_10⁻⁶/K": 6.9, "mean_Grüneisen_parameter_at_300_K_by_a_learned_potential": 0.7, "thermal_pressure_coefficient_at_300_K_by_a_learned_potential_in_MPa/K": 1.13, "Reuss_bulk_modulus_at_300_K_by_a_learned_potential_in_GPa": "57.9 (and 59.7 at 0 K without vibrations)", "heat_capacity_at_constant_pressure_at_300_K_by_a_learned_potential_in_J/(K·mol_of_atoms)": 23.5, "thermal_expansion_along_a_at_300_K_by_a_learned_potential_in_10⁻⁶/K": 6.4, "thermal_expansion_along_b_at_300_K_by_a_learned_potential_in_10⁻⁶/K": 6.4, "thermal_expansion_along_c_at_300_K_by_a_learned_potential_in_10⁻⁶/K": 6.4}, "notes_on_the_results": {"notes": ["At 300 K the mean linear coefficient is 6.4 × 10⁻⁶/K. The mean coefficient is 2.6 at 100 K, 5.6 at 200 K, 6.7 at 400 K, 6.9 at 500 K, 7.0 at 700 K, 7.1 at 1000 K and 7.1 at 1300 K, and averages 6.9 from 300 to 1000 K. The modes and the stiffness are kept as at 0 K, so a real crystal's coefficient usually rises further when hot.", "At 300 K the coefficient is the mean Grüneisen parameter, 0.70, times the heat capacity, 1.63 J/(K cm³), over three times the bulk modulus, 58.7 GPa by Reuss's bound, all at the volume that zero-point motion gives at 0 K. The first two multiply to the thermal pressure coefficient, by which the pressure rises at fixed volume: 1.13 MPa/K.", "The lowest third of the modes, at 73 cm⁻¹ on average and with 57% of their kinetic energy on Ga, have a Grüneisen parameter of −0.46, and add −1.5 × 10⁻⁶/K to the mean coefficient. For the middle third (187 cm⁻¹, 51% on As) those are 1.21 and 3.7, and for the highest (243 cm⁻¹, 56% on As) 1.44 and 4.2.", "Modes with a negative Grüneisen parameter, which stiffen as the crystal swells, take 1.6 × 10⁻⁶/K from the mean coefficient, which is 20% of what the rest adds. They lie at 70 cm⁻¹ on average, with 57% of their kinetic energy on Ga.", "Zero-point motion changes the static crystal's volume by +0.39%, and warming to 300 K by a further +0.33%. That takes the bulk modulus from the static crystal's 59.7 GPa to 57.9. The heat capacity at 300 K is 23.4 J/(K·mol of atoms) at constant volume, and 23.5 at constant pressure."]}, "run_times": {"this_calculation": ["The learned potential PET-OMat, relaxation (2 atoms): 9 s on 4 vCPUs (AMD EPYC).", "The learned potential PET-OMat, relaxation, and quasi-harmonic phonons in supercells (2-atom unit cell): 23 s on 4 vCPUs (AMD EPYC).", "Together these used 2.1 vCPU-minutes."]}}